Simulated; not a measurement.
{"formula": "RbSF5", "space_group": "Pnma", "property": "phonon spectrum", "method": {"name": "harmonic phonons by finite displacements in r²SCAN", "program": "The DFT code for the forces and phonopy 4.13 for the interpolation, with our own scripts for the force constants and sums", "known_error": "In our tests of r²SCAN on insulators without moments, the highest optical frequency at Γ, without any longitudinal shift, was typically 1.3% from the measured one (91 crystals) and the entropy at 298 K 1.2% (62), with nine in ten within about 6 and 4%, but one soft polar mode was 30% too low."}, "notes": ["The force constants are from frozen waves at 8 distinct wavevectors, on a superlattice that is at least 12 Å across.", "The LO–TO splitting is from Born charges and ε∞ found by perturbation theory with r²SCAN.", "The optical frequencies at Γ are without the shift of the longitudinal modes.", "The sums over the modes are given whether or not the crystal survives to each temperature, and leave out anharmonicity and thermal expansion.", "An instability between the calculated wavevectors could be missed, as could a weak one to a uniform strain.", "The Debye temperature is that of a Debye spectrum with the same mean frequency, and can lie far from the usual one, which rests on the sound waves.", "The dispersion's lines are in the reciprocal axes of the conventional cell, and run from Γ up to the wave that doubles the primitive cell. A point with * is interpolated, which is least sure for the lowest branches, and can make a real mode imaginary. At ζ = 0 the longitudinal modes have their shift for that direction.", "Wavevectors q are in the reciprocal axes of the conventional cell.", "The remaining notes are on the crystal's structure and ground state.", "The gap of a halide in r²SCAN is typically 25 to 35% too narrow, by our tests."], "structure": {"cell": {"a": 9.845, "b": 6.105, "c": 7.652}, "sites": [["Rb", "4c", 0.1581, 0.25, 0.1515], ["S", "4c", 0.0951, 0.25, 0.651], ["F", "4c", 0.2508, 0.25, 0.7138], ["F", "8d", 0.0746, 0.0447, 0.8123], ["F", "8d", 0.1469, 0.0508, 0.5029]], "relaxed_in": "r²SCAN", "starting_structure": "a measured one from the Crystallography Open Database"}, "values": {"has_imaginary_modes": false, "highest_frequency_cm-1": 786, "optical_frequencies_at_gamma_cm-1": [31, 36, 39, 41, 44, 48, 51, 52, 55, 56, 63, 66, 66, 68, 72, 76, 78, 81, 81, 84, 88, 90, 93, 94, 99, 102, 104, 104, 108, 114, 114, 115, 124, 216, 228, 228, 230, 232, 237, 239, 240, 269, 272, 274, 276, 327, 328, 330, 331, 394, 399, 401, 407, 428, 429, 435, 437, 442, 444, 453, 457, 460, 461, 461, 462, 496, 496, 499, 501, 526, 544, 549, 553, 564, 589, 591, 606, 754, 757, 775, 783], "highest_longitudinal_frequency_at_gamma_cm-1": 786, "frequencies_at_zone_boundary_cm-1": {"q = (1/2, 0, 0)": [20, 20, 32, 32, 35, 35, 42, 42, 46, 46, 54, 54, 55, 55, 63, 63, 70, 70, 77, 77, 87, 87, 87, 87, 90, 90, 102, 102, 105, 105, 106, 106, 114, 114, 122, 122, 220, 220, 232, 232, 236, 236, 240, 240, 270, 270, 275, 275, 327, 327, 331, 331, 395, 395, 405, 405, 432, 432, 439, 439, 444, 444, 456, 456, 460, 460, 461, 461, 497, 497, 498, 498, 532, 532, 556, 556, 580, 580, 596, 596, 766, 766, 785, 785], "q = (0, 0, 1/2)": [24, 24, 29, 29, 44, 44, 47, 47, 54, 54, 60, 60, 63, 63, 70, 70, 74, 74, 76, 76, 86, 86, 87, 87, 89, 89, 100, 100, 104, 104, 106, 106, 115, 115, 117, 117, 228, 228, 230, 230, 233, 233, 239, 239, 271, 271, 275, 275, 328, 328, 328, 328, 393, 393, 406, 406, 426, 426, 438, 438, 444, 444, 459, 459, 459, 459, 469, 469, 495, 495, 502, 502, 541, 541, 564, 564, 569, 569, 667, 667, 755, 755, 780, 780], "q = (0, 1/2, 0)": [30, 30, 30, 30, 34, 34, 47, 47, 53, 53, 56, 56, 60, 60, 61, 61, 74, 74, 74, 74, 78, 78, 86, 86, 95, 95, 96, 96, 104, 104, 106, 106, 115, 115, 119, 119, 228, 228, 228, 228, 231, 231, 238, 238, 273, 273, 274, 274, 328, 328, 328, 328, 406, 406, 409, 409, 427, 427, 432, 432, 452, 452, 457, 457, 461, 461, 467, 467, 495, 495, 499, 499, 557, 557, 558, 558, 575, 575, 647, 647, 755, 755, 775, 775], "q = (1/2, 1/2, 0)": [31, 31, 31, 31, 38, 38, 38, 38, 54, 54, 54, 54, 63, 63, 63, 63, 74, 74, 74, 74, 81, 81, 81, 81, 95, 95, 95, 95, 104, 104, 104, 104, 117, 117, 117, 117, 228, 228, 228, 228, 235, 235, 235, 235, 273, 273, 273, 273, 328, 328, 328, 328, 407, 407, 407, 407, 430, 430, 430, 430, 456, 456, 456, 456, 464, 464, 464, 464, 497, 497, 497, 497, 557, 557, 557, 557, 606, 606, 606, 606, 767, 767, 767, 767], "q = (1/2, 0, 1/2)": [32, 32, 37, 37, 38, 38, 44, 44, 48, 48, 64, 64, 65, 65, 67, 67, 76, 76, 78, 78, 81, 81, 86, 86, 89, 89, 99, 99, 107, 107, 108, 108, 115, 115, 117, 117, 228, 228, 230, 230, 235, 235, 237, 237, 271, 271, 275, 275, 328, 328, 328, 328, 393, 393, 406, 406, 429, 429, 436, 436, 444, 444, 459, 459, 460, 460, 468, 468, 496, 496, 501, 501, 542, 542, 569, 569, 571, 571, 635, 635, 772, 772, 773, 773], "q = (0, 1/2, 1/2)": [37, 37, 39, 39, 44, 44, 48, 48, 54, 54, 58, 58, 62, 62, 69, 69, 76, 76, 78, 78, 83, 83, 89, 89, 90, 90, 92, 92, 101, 101, 106, 106, 116, 116, 119, 119, 222, 222, 226, 226, 233, 233, 238, 238, 273, 273, 274, 274, 326, 326, 326, 326, 404, 404, 412, 412, 425, 425, 435, 435, 446, 446, 458, 458, 463, 463, 466, 466, 494, 494, 499, 499, 535, 535, 568, 568, 584, 584, 653, 653, 755, 755, 774, 774], "q = (1/2, 1/2, 1/2)": [41, 41, 41, 41, 43, 43, 43, 43, 54, 54, 54, 54, 68, 68, 68, 68, 77, 77, 77, 77, 86, 86, 86, 86, 91, 91, 91, 91, 103, 103, 103, 103, 118, 118, 118, 118, 224, 224, 224, 224, 236, 236, 236, 236, 273, 273, 273, 273, 326, 326, 326, 326, 407, 407, 407, 407, 430, 430, 430, 430, 452, 452, 452, 452, 464, 464, 464, 464, 496, 496, 496, 496, 546, 546, 546, 546, 622, 622, 622, 622, 766, 766, 766, 766]}, "dispersion_cm-1": {"(ζ, 0, 0)": {"ζ = 0": [0, 0, 0, 33, 36, 39, 41, 44, 48, 51, 53, 55, 56, 63, 66, 66, 68, 72, 76, 78, 81, 81, 84, 90, 93, 94, 99, 102, 103, 104, 108, 114, 114, 114, 115, 124, 216, 228, 228, 230, 232, 239, 239, 241, 269, 271, 273, 276, 327, 328, 331, 331, 394, 399, 401, 407, 428, 435, 437, 442, 444, 444, 453, 457, 460, 461, 461, 462, 496, 496, 499, 502, 526, 544, 549, 553, 563, 591, 597, 606, 757, 775, 783, 786], "ζ = 1/4*": [10, 16, 20, 28, 38, 39, 42, 45, 45, 50, 50, 54, 57, 62, 62, 65, 70, 71, 71, 82, 83, 83, 85, 89, 93, 95, 96, 104, 104, 105, 108, 109, 114, 115, 118, 124, 217, 223, 231, 232, 232, 238, 239, 240, 269, 271, 274, 276, 327, 328, 331, 331, 394, 397, 403, 406, 429, 434, 438, 441, 444, 444, 455, 457, 460, 461, 461, 462, 496, 497, 498, 501, 528, 539, 552, 555, 570, 588, 595, 602, 760, 772, 784, 785], "ζ = 1/2": [20, 20, 32, 32, 35, 35, 42, 42, 46, 46, 54, 54, 55, 55, 63, 63, 70, 70, 77, 77, 87, 87, 87, 87, 90, 90, 102, 102, 105, 105, 106, 106, 114, 114, 122, 122, 220, 220, 232, 232, 236, 236, 240, 240, 270, 270, 275, 275, 327, 327, 331, 331, 395, 395, 405, 405, 432, 432, 439, 439, 444, 444, 456, 456, 460, 460, 461, 461, 497, 497, 498, 498, 532, 532, 556, 556, 580, 580, 596, 596, 766, 766, 785, 785]}, "(0, ζ, 0)": {"ζ = 0": [0, 0, 0, 31, 36, 39, 42, 44, 48, 51, 53, 55, 56, 63, 66, 66, 68, 72, 76, 78, 81, 81, 88, 90, 93, 93, 94, 99, 102, 104, 108, 114, 114, 115, 116, 124, 228, 228, 230, 232, 235, 237, 239, 241, 269, 272, 273, 276, 327, 328, 330, 331, 394, 399, 405, 407, 428, 429, 435, 442, 444, 453, 457, 460, 461, 461, 462, 470, 496, 496, 499, 501, 544, 549, 553, 563, 589, 591, 606, 680, 754, 757, 775, 783], "ζ = 1/4*": [20, 25, 29, 30, 36, 36, 38, 45, 50, 54, 56, 56, 57, 58, 58, 62, 70, 75, 77, 78, 83, 84, 86, 87, 91, 93, 94, 98, 100, 103, 109, 114, 116, 116, 117, 117, 228, 229, 229, 230, 234, 235, 236, 239, 271, 272, 274, 275, 327, 328, 329, 330, 400, 402, 406, 410, 426, 428, 433, 436, 451, 453, 456, 460, 460, 461, 464, 469, 494, 495, 499, 500, 549, 551, 557, 572, 577, 588, 612, 672, 754, 756, 773, 780], "ζ = 1/2": [30, 30, 30, 30, 34, 34, 47, 47, 53, 53, 56, 56, 60, 60, 61, 61, 74, 74, 74, 74, 78, 78, 86, 86, 95, 95, 96, 96, 104, 104, 106, 106, 115, 115, 119, 119, 228, 228, 228, 228, 231, 231, 238, 238, 273, 273, 274, 274, 328, 328, 328, 328, 406, 406, 409, 409, 427, 427, 432, 432, 452, 452, 457, 457, 461, 461, 467, 467, 495, 495, 499, 499, 557, 557, 558, 558, 575, 575, 647, 647, 755, 755, 775, 775]}, "(0, 0, ζ)": {"ζ = 0": [0, 0, 0, 31, 36, 39, 41, 44, 48, 51, 53, 55, 56, 63, 66, 66, 68, 72, 78, 78, 81, 81, 84, 88, 90, 94, 99, 99, 104, 104, 108, 114, 114, 115, 124, 126, 216, 228, 228, 230, 237, 238, 239, 241, 269, 271, 273, 276, 328, 328, 330, 331, 394, 399, 401, 407, 428, 429, 435, 437, 442, 444, 457, 460, 461, 461, 462, 472, 496, 497, 499, 501, 526, 544, 553, 563, 589, 591, 606, 694, 754, 757, 775, 783], "ζ = 1/4*": [11, 15, 34, 36, 38, 41, 42, 49, 50, 52, 53, 58, 58, 58, 66, 70, 72, 72, 76, 79, 79, 85, 86, 89, 90, 91, 95, 103, 103, 105, 108, 114, 115, 115, 119, 122, 220, 228, 228, 231, 236, 236, 238, 240, 270, 271, 274, 276, 327, 328, 329, 330, 392, 397, 402, 408, 427, 427, 435, 440, 442, 443, 458, 459, 459, 460, 466, 471, 495, 496, 500, 502, 532, 544, 557, 564, 574, 584, 635, 687, 754, 756, 776, 782], "ζ = 1/2": [24, 24, 29, 29, 44, 44, 47, 47, 54, 54, 60, 60, 63, 63, 70, 70, 74, 74, 76, 76, 86, 86, 87, 87, 89, 89, 100, 100, 104, 104, 106, 106, 115, 115, 117, 117, 228, 228, 230, 230, 233, 233, 239, 239, 271, 271, 275, 275, 328, 328, 328, 328, 393, 393, 406, 406, 426, 426, 438, 438, 444, 444, 459, 459, 459, 459, 469, 469, 495, 495, 502, 502, 541, 541, 564, 564, 569, 569, 667, 667, 755, 755, 780, 780]}}, "density_of_states": {"bin_width_cm-1": 40, "percent_of_modes": [6, 18, 18, 0, 0, 9, 5, 0, 5, 1, 8, 10, 5, 3, 4, 2, 1, 0, 1, 4]}, "mean_frequency_cm-1": 281, "mean_frequency_by_element_cm-1": {"Rb": 71, "S": 456, "F": 289}, "debye_temperature_of_the_mean_frequency_K": 540, "widest_gap_cm-1": 90, "branch_groups": [{"branches": 36, "range_cm-1": [0, 126], "kinetic_energy_percent": {"F": 58, "Rb": 33}}, {"branches": 8, "range_cm-1": [216, 241], "kinetic_energy_percent": {"F": 99}}, {"branches": 4, "range_cm-1": [269, 276], "kinetic_energy_percent": {"F": 100}}, {"branches": 4, "range_cm-1": [326, 331], "kinetic_energy_percent": {"F": 100}}, {"branches": 4, "range_cm-1": [392, 413], "kinetic_energy_percent": {"F": 98}}, {"branches": 12, "range_cm-1": [425, 472], "kinetic_energy_percent": {"F": 90, "S": 10}}, {"branches": 4, "range_cm-1": [494, 503], "kinetic_energy_percent": {"F": 95}}, {"branches": 8, "range_cm-1": [526, 694], "kinetic_energy_percent": {"S": 67, "F": 33}}, {"branches": 4, "range_cm-1": [754, 786], "kinetic_energy_percent": {"F": 53, "S": 47}}], "zero_point_energy_meV_per_atom": 52.3, "vibrational_free_energy_meV_per_atom": {"50 K": 51, "100 K": 47, "200 K": 29, "298 K": 2, "600 K": -118, "1000 K": -333}, "vibrational_entropy_J_per_K_mol_atoms": {"50 K": 5.5, "100 K": 12.1, "200 K": 22.2, "298 K": 29.7, "600 K": 45.3, "1000 K": 57.6}, "isochoric_heat_capacity_J_per_K_mol_atoms": {"50 K": 7.5, "100 K": 11.7, "200 K": 17.4, "298 K": 20.5, "600 K": 23.6, "1000 K": 24.4}, "isochoric_specific_heat_at_298_K_J_per_g_K": 0.674, "mean_on_site_force_constant_N_per_m": {"Rb": 32, "S": 512, "F": 134}, "rms_displacement_along_one_axis_at_298_K_Å": {"Rb": 0.196, "S": 0.171, "F": 0.217}, "rms_displacement_along_one_axis_at_0_K_Å": {"Rb": 0.059, "S": 0.056, "F": 0.08}, "rms_displacement_by_axis_at_298_K_Å": {"Rb": {"a": 0.214, "b": 0.193, "c": 0.178}, "S": {"a": 0.17, "b": 0.181, "c": 0.16}, "F": {"a": 0.233, "b": 0.217, "c": 0.2}}}, "ground_state": {"method": "r²SCAN", "program": "dft", "energy_above_hull_meV_per_atom": 0, "magnetic_order": "none"}, "notes_on_the_results": {"notes": ["The zone's boundary is listed only where a wave doubles the cell. The softest mode there has 44% of its kinetic energy on Rb, 41% on F and 15% on S, and moves the atoms mostly along c."]}, "run_times": {"this_property": ["r²SCAN single point (28 atoms, 32 k-points): 27 s on 4 vCPUs (AMD EPYC).", "r²SCAN single point, 107 runs: from 8 s (28 atoms, 32 k-points) to 43 s (56 atoms, 16 k-points) on 16 vCPUs (AMD EPYC), summing to 42 min.", "r²SCAN DFPT permittivity and Born charges with their ground state (28 atoms, 24 k-points, further k-points of its own for the field's response): 16 s on 16 vCPUs (AMD EPYC).", "phonopy, phonon spectrum and thermal properties from given force constants (28 atoms): 5 s on 4 vCPUs (AMD EPYC).", "phonopy, phonon density of states from given force constants (28 atoms): 3 s on 4 vCPUs (AMD EPYC).", "phonopy, phonon dispersion from given force constants (28 atoms): 3 s on 4 vCPUs (AMD EPYC).", "Together these used 11 vCPU-hours."]}}